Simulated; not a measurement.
{"formula": "Ti4Cr2C3As3", "space_group": "C2/c", "property": "relaxed structure and formation energy", "method": {"name": "r²SCAN", "program": "dft", "known_error": "On magnetic metals in our tests, it missed measured formation enthalpies by 0.08 eV per atom and volumes by 2% on average. Its competing phases and elements may have used any of our builds. Put on one zero, their energies agreed within 0.13 meV per atom in nine of ten, but about one magnetic run in fifty ended in another state."}, "notes": ["A learned potential took the relaxation's first steps, and DFT finished it. No distortion of lower symmetry was looked for, except any that an order of spins or orbitals brings, so the crystal may be unstable against one.", "The hull is built from a list of measured and predicted phases of these elements, in the same method. Most of those were relaxed by a learned potential and then loosely by DFT, which in a few left the potential's cell as it was.", "In our tests the cohesive energies of 22 transition metals missed by 0.4 eV per atom on average, and a compound carries its elements' errors in proportion.", "The states at the Fermi level are averaged over about 0.1 eV.", "A label such as Ti1 counts that element's sites, in the structure's order.", "Our list of phases has no other structure of this formula, so none was compared.", "r²SCAN puts the magnetic metals Cr, Fe and Co too low in energy beside many of their compounds, so one that has been made can seem unstable, most of all where that element is among its competing phases. In our tests, the formation energies of CoSb, Co₂P, Zr₂Co, HfCo₂, FeGe, FeSi and Cr₃Si lay about 0.1 to 0.2 eV per atom above measured ones, but those of Pt's alloys with Cr or Fe (CrPt₃, FePt, FePt₃ and Fe₃Pt) lay about as far below.", "r²SCAN can give a metal moments that are too large, or that the real one lacks, and can choose the wrong order."], "structure": {"cell": {"a": 9.547, "b": 5.508, "c": 12.037, "beta": 105.28}, "sites": [["Ti", "8f", 0.1159, 0.0822, 0.0977], ["Ti", "8f", 0.2169, 0.0837, 0.4023], ["Cr", "8f", 0.0548, 0.4161, 0.9122], ["C", "4c", 0.25, 0.25, 0], ["C", "8f", 0.0837, 0.2487, 0.5], ["As", "4e", 0, 0.9005, 0.25], ["As", "8f", 0.1588, 0.4243, 0.2497]], "relaxed_in": "r²SCAN", "before_relaxation": {"source": "a calculated one from the Open Quantum Materials Database", "space_group": "C2/c", "cell": {"a": 9.43, "b": 5.456, "c": 12.088, "beta": 104.85}, "sites": [["Ti", "8f", 0.1158, 0.08, 0.0976], ["Ti", "8f", 0.2158, 0.0855, 0.4024], ["Cr", "8f", 0.0617, 0.4125, 0.9191], ["C", "4c", 0.25, 0.25, 0], ["C", "8f", 0.0814, 0.2553, 0.5], ["As", "4e", 0, 0.8914, 0.25], ["As", "8f", 0.1555, 0.4286, 0.2513]]}}, "values": {"formation_energy_eV_per_atom": -0.712, "energy_above_hull_meV_per_atom": 92, "cohesive_energy_eV_per_atom": 5.48, "band_gap_eV": 0.0, "states_at_fermi_level_per_eV_per_atom": 0.51, "unenhanced_sommerfeld_coefficient_mJ_per_K2_per_mol_of_atoms": 1.2, "density_g_per_cm3": 6.05, "volume_Å3_per_atom": 12.72, "magnetic_order": "antiferromagnetic", "kind_of_order_is_decided_in_this_method": true, "net_moment_μB_per_formula_unit": 0.0, "dimensions_of_bonding": 3, "is_polar": false, "nearest_neighbours_Å": {"Cr–C": 2.09, "Ti–C": 2.15, "Cr–As": 2.57}, "neighbours": {"Ti1 and Ti2": "3 C at 2.15 to 2.16 Å, 3 As at 2.58 Å, 4 Cr (1 at 2.83 and 3 at 3.18 to 3.20 Å) and 5 Ti at 2.91 to 3.19 Å [TiC₃As₃ octahedron, angles 78 to 95°]", "Cr": "3 C (1 at 2.09 and 2 at 2.11 Å), 3 As (2 at 2.57 and 1 at 2.58 Å), 1 Cr at 2.75 Å and 8 Ti (2 at 2.83 and 6 at 3.18 to 3.20 Å) [CrC₃As₃ octahedron, angles 72 to 99°]", "C1": "2 Cr at 2.09 Å and 4 Ti at 2.16 Å", "C2": "2 Cr at 2.11 Å and 4 Ti (2 at 2.15 and 2 at 2.16 Å)", "As1 and As2": "2 Cr at 2.57 to 2.58 Å, 4 Ti at 2.58 Å and 2 As at 3.03 Å"}, "lowest_mixture_of_other_formulas": [{"formula": "Ti3C2As", "space_group": "P6_3/mmc", "share_of_atoms": 0.5, "formation_energy_eV_per_atom": -1.012, "structure_is_from": "OQMD"}, {"formula": "CrAs", "space_group": "P6_3/mmc", "share_of_atoms": 0.333, "formation_energy_eV_per_atom": -0.404, "structure_is_from": "the Materials Project"}, {"formula": "TiC", "space_group": "Fm-3m", "share_of_atoms": 0.167, "formation_energy_eV_per_atom": -0.98, "structure_is_from": "the Materials Project"}], "energy_above_that_mixture_meV_per_atom": 92}, "notes_on_the_results": {"notes": ["Through its 3 C and 3 As, each Ti shares a face with 1 Ti, edges with 5 Ti and 4 Cr, and corners with 5 Ti (Ti–C/As–Ti 134 to 180°) and 4 Cr. Through its 3 C and 3 As, Cr shares a face with 1 Cr, edges with 8 Ti and 1 Cr, and corners with 8 Ti and 1 Cr (Cr–C–Cr 180°).", "The formation energy is relative to ω-Ti (lower in r²SCAN than its usual form), antiferromagnetic bcc Cr, graphite and black As (not its usual form)."]}, "run_times": {"relaxation_and_ground_state": ["The learned potential PET-OMat, first guess at the structure, which DFT may not use (24 atoms): 7 s on 4 vCPUs (AMD EPYC).", "r²SCAN single point (24 atoms, 36 k-points, spin-polarised): 55 s on 4 vCPUs (Intel Xeon).", "r²SCAN single point, 20 runs: from 10 s to 79 s (both of those: 24 atoms, 120 k-points, spin-polarised, light settings) on 16 vCPUs, summing to 13 min.", "r²SCAN relaxation, 2 runs (24 atoms, spin-polarised): 41 s (120 k-points, 6 steps) and 1.9 min (144 k-points, 7 steps) on 16 vCPUs (AMD EPYC).", "r²SCAN single point with band energies (24 atoms, 288 k-points, bands at 219 k-points, spin-polarised): 4.2 min on 16 vCPUs (Intel Xeon).", "Together these used 5.2 vCPU-hours."]}}